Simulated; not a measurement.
{"conductor": "NiAl (CsCl type)", "boundary": "Σ3 (110) twist boundary", "disorientation_deg": 60.0, "series": ["The resistance of grain boundaries in NiAl (CsCl type): twist on (110)", "The resistance of the Σ3 (110) twist boundary in cubic conductors"], "method": "Landauer transmission at zero bias between two semi-infinite perfect crystals, from plane-wave PAW DFT in our DFT code, in r²SCAN, PBEsol and LAK (the meta-GGA of Lebeda, Aschebrock and Kümmel), all on one structure. The junction's potential comes from a slab of 138 atoms, with about 15 Å or more of each crystal, k-points that span 38 Å or more, a Gaussian smearing of 0.1 eV and no search for lower electronic states. The program then solved that slab again with Fermi–Dirac occupations at 300 K, on k-points that it chose for an error of 1% in the resistance (360 inequivalent ones in r²SCAN, where the table of runs counts the first run's). Each crystal's potential comes from a bulk run of its own. The plane waves fade out smoothly around 480 eV in r²SCAN, 360 eV in PBEsol and 570 eV in LAK. The conductance per area, G, is averaged over the electrons' energies at 300 K, with the atoms at rest, and is summed over 817 inequivalent k-points in r²SCAN, which the program refined. With G₁ and G₂ the perfect crystals' ballistic conductances, the specific resistance is 1/G − (1/G₁ + 1/G₂)/2, a formula that takes the arriving electrons' directions to be randomised. 1 fΩ m² is 10⁻¹⁵ Ω m².", "structure_found_by": "The clean boundary is flat, ordered and at 0 K. 411 trials on interatomic potentials, ranked by the learned potential PET-MAD, proposed its forms, at the crystal's own composition. r²SCAN relaxed the best in a periodic bicrystal, whose boundaries are about 13 Å apart, and this is the lowest that ended soundly, or the simplest that ties with it. It was then set between two perfect crystals at r²SCAN's lattice, which were held at the offset of that bicrystal's grains, and r²SCAN relaxed the 18 Å between them again, in a slab with about 7 Å or more of each.", "tests": "On 15 ordered grain boundaries in 11 conductors, 25 Å of each crystal in the slab changed the resistance by at most 0.5%. Relaxing a region about 10 Å thicker around each of those boundaries changed its resistance by at most 2%. As a second code, SIESTA with TBtrans repeated 200 of our smaller ordered boundaries in PBEsol, on the same structures and by the same formula. Of those, 95 had a guest, and 183 were drawn at random. It gave no result on 2 more. Our DFT code's whole resistance differed from SIESTA's by a median 1.3%, and by at most 20%.", "lab_check": "We found no usable measurement of the resistance of a boundary or fault in such a compound. On elemental metals' clean boundaries this method missed its lab check, as in earlier studies, since real polycrystals resisted up to several times as much.", "results": {"r²SCAN": {"specific_resistance_fOhm_m2": 0.463, "conductance_per_fOhm_m2": 0.6972, "perfect_crystal's_ballistic_conductance_per_fOhm_m2": 1.03, "percent_of_channels_reflected": 32.3, "percent_that_must_reflect_for_want_of_a_channel_at_the_same_wavevector_of_this_cell": 6.0, "program's_estimate_of_the_k_sum's_error_in_the_conductance_percent": 0.6}, "PBEsol": {"specific_resistance_fOhm_m2": 0.443, "conductance_per_fOhm_m2": 0.7086, "perfect_crystal's_ballistic_conductance_per_fOhm_m2": 1.03, "percent_of_channels_reflected": 31.4, "percent_that_must_reflect_for_want_of_a_channel_at_the_same_wavevector_of_this_cell": 6.0, "program's_estimate_of_the_k_sum's_error_in_the_conductance_percent": 0.7}, "LAK": {"specific_resistance_fOhm_m2": 0.492, "conductance_per_fOhm_m2": 0.6829, "perfect_crystal's_ballistic_conductance_per_fOhm_m2": 1.03, "percent_of_channels_reflected": 33.6, "percent_that_must_reflect_for_want_of_a_channel_at_the_same_wavevector_of_this_cell": 7.0, "program's_estimate_of_the_k_sum's_error_in_the_conductance_percent": 0.7}}, "range_across_methods_as_percent_of_their_mean": 10.5, "resistivity_that_one_such_boundary_across_a_line_every_10_nm_would_add_uOhm_cm": {"r²SCAN": 4.63, "PBEsol": 4.43, "LAK": 4.92}, "copper_calculated_likewise": {"boundary": "Σ5 (210)[001] symmetric tilt boundary", "specific_resistance_fOhm_m2": {"r²SCAN": 0.142, "PBEsol": 0.14, "LAK": 0.146}, "this_boundary's_over_that": {"r²SCAN": 3.3, "PBEsol": 3.2, "LAK": 3.4}}, "the_boundary": {"about": "In r²SCAN, for the clean boundary in the periodic bicrystal. A bond joins unlike atoms within 3.1 Å. An atom is disturbed if its neighbours lie, as a root mean square, over a tenth of the shortest bond from their places in either grain.", "lattice_constants_A": [2.864, 2.864, 2.864], "energy_J_m2": 0.537, "excess_volume_A3_per_A2": 0.09, "repeat's_area_A2": 34.8, "the_boundary's_plane_is": "no mirror or glide plane", "disturbed_atoms_per_nm2": 34.5, "net_bonds_missing_per_nm2": 11.5, "shortest_distances_A": {"bicrystal": {"Al–Al": 2.62, "Al–Ni": 2.4, "Ni–Ni": 2.5}, "bulk": {"Al–Al": 2.86, "Al–Ni": 2.48, "Ni–Ni": 2.86}}}, "its_electrons": {"method": "r²SCAN", "percent_reflected_at_0.15_eV_below_the_Fermi_level_at_it_and_0.15_eV_above": [34, 32, 32]}, "structure": {"repeat_in_the_plane_A": [[7.0148, 0.0, 0.0], [0.0, 4.9602, 0.0]], "lower_crystal": {"fills_the_heights_below_A": 5.177, "vectors_A": [[2.3383, -1.6534, 0.0], [2.3383, 3.3068, 0.0], [-1.1691, -1.6534, 2.025]], "atoms_A": [["Ni", 5.261, 4.96, 4.165], ["Al", 6.43, 4.133, 6.19]]}, "atoms_between_A": [["Al", 6.43, 4.132, 6.197], ["Al", 1.753, 2.477, 6.194], ["Al", 4.091, 0.828, 6.193], ["Ni", 4.09, 3.308, 6.186], ["Ni", 6.43, 1.652, 6.183], ["Ni", 1.754, -0.004, 6.186], ["Al", 0.594, 0.809, 8.211], ["Al", 5.249, 2.493, 8.21], ["Al", 2.921, 4.131, 8.215], ["Ni", 2.922, 1.651, 8.219], ["Ni", 5.259, 0.016, 8.222], ["Ni", 0.585, 3.286, 8.223], ["Ni", 6.427, 1.65, 10.194], ["Al", 6.428, 4.13, 10.227], ["Al", 1.768, 2.459, 10.258], ["Al", 4.073, 0.839, 10.257], ["Ni", 1.78, 4.928, 10.264], ["Ni", 4.062, 3.33, 10.264], ["Al", 0.541, 0.8, 12.173], ["Al", 5.298, 2.499, 12.173], ["Ni", 0.565, 3.249, 12.224], ["Ni", 5.274, 0.049, 12.226], ["Al", 2.92, 4.125, 12.357], ["Ni", 2.92, 1.644, 12.376], ["Ni", 6.427, 1.643, 14.269], ["Al", 6.427, 4.123, 14.286], ["Ni", 1.765, 3.239, 14.417], ["Ni", 4.073, 0.038, 14.419], ["Al", 1.792, 0.789, 14.471], ["Al", 4.048, 2.487, 14.471], ["Ni", 5.287, 3.32, 16.376], ["Ni", 0.554, 4.918, 16.377], ["Al", 0.565, 2.449, 16.386], ["Al", 5.275, 0.829, 16.386], ["Al", 2.92, 4.118, 16.416], ["Ni", 2.919, 1.638, 16.45], ["Al", 6.428, 4.117, 18.425], ["Ni", 6.428, 1.637, 18.427], ["Ni", 4.091, 0.003, 18.425], ["Ni", 1.75, 3.271, 18.425], ["Al", 4.101, 2.48, 18.43], ["Al", 1.74, 0.795, 18.43], ["Al", 5.26, 0.813, 20.452], ["Al", 2.921, 4.116, 20.448], ["Ni", 2.921, 1.636, 20.453], ["Ni", 0.582, 4.939, 20.451], ["Ni", 5.259, 3.294, 20.451], ["Al", 0.581, 2.459, 20.452], ["Al", 6.428, 4.115, 22.475], ["Al", 4.09, 2.461, 22.474], ["Al", 1.752, 0.808, 22.474], ["Ni", 6.428, 1.635, 22.481], ["Ni", 4.091, 4.94, 22.475], ["Ni", 1.751, 3.29, 22.476]], "upper_crystal": {"fills_the_heights_above_A": 23.489, "vectors_A": [[2.3383, 1.6534, 0.0], [-2.3383, 3.3068, 0.0], [1.1691, -1.6534, 2.025]], "atoms_A": [["Ni", 4.091, -0.02, 18.426], ["Al", 5.26, 0.807, 20.451]]}}, "run_times": ["r²SCAN relaxation between two leads, in our DFT code (90 atoms): 10 s on one H200.", "r²SCAN transmission in our DFT code (138 atoms): 381 s on one H200.", "PBEsol transmission in our DFT code (138 atoms): 241 s on one H200.", "LAK transmission in our DFT code (138 atoms): 580 s on one H200."]}